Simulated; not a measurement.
{"series": "F on P's site in BP, at each charge, as a scatterer of heat", "what_changes": "the charge", "about": "These values are gathered from the members' own records, and the series may have further members that aren't given here. A pair of members is compared in the methods that have both. The methods disagree on it if two put it in opposite orders, each by more than any stated margin, and it's otherwise too close to tell if one is within that margin. Signs are counted likewise. A percentage is null where the mean size is within the margin. Agreement between methods doesn't show that they're right.", "quantities": [{"quantity": "the thermal resistivity that 1e20 defects per cm³ add at 300 K, in m K/kW", "methods_and_checks": ["Each value is from VASP's force constants in that method, our T-matrix for one defect, and phono3py's Boltzmann equation, with our own sum over the three lowest branches. HSE06 and PBEsol take part of their force constants from r²SCAN, so the three aren't independent. Scattering by free carriers is left out, and for dopants that give them the measured added resistivity is typically four times r²SCAN's. For other impurities r²SCAN's is typically off by a factor of 1.6, either way. Both missed our pass mark of 1.5. Defects nearly always lower the conductivity, so the tally of signs says little here."], "members": [{"member": "a charge of +1", "note": "In r²SCAN the guest has moved 0.5 Å off the site of the P that it replaces, so it isn't a plain substitution.", "r²SCAN": 5.82, "HSE06": 5.76, "PBEsol": 6.02}, {"member": "a charge of 0", "note": "In r²SCAN the guest has moved 0.6 Å off the site of the P that it replaces, so it isn't a plain substitution.", "r²SCAN": 5.33, "HSE06": 5.34, "PBEsol": 5.42}, {"member": "a charge of −1", "note": "In r²SCAN the guest has moved 0.6 Å off the site of the P that it replaces, so it isn't a plain substitution.", "r²SCAN": 4.71, "HSE06": 4.6, "PBEsol": 5.57}], "agreement": {"all methods": {"on_each_member's_sign": {"agree": 3, "disagree": 0}, "on_each_pair's_order": {"agree": 2, "disagree": 1}}, "HSE06 against r²SCAN": {"on_each_member's_sign": {"agree": 3, "disagree": 0}, "on_each_pair's_order": {"agree": 3, "disagree": 0}, "mean_difference": -0.0533, "mean_absolute_difference_as_percent_of_the_mean_size": 1.1, "mean_absolute_difference_in_changes_between_members_as_percent_of_their_mean_size": 10.8}, "PBEsol against r²SCAN": {"on_each_member's_sign": {"agree": 3, "disagree": 0}, "on_each_pair's_order": {"agree": 2, "disagree": 1}, "mean_difference": 0.383, "mean_absolute_difference_as_percent_of_the_mean_size": 7.3, "mean_absolute_difference_in_changes_between_members_as_percent_of_their_mean_size": 69.4}}}, {"quantity": "the fall in the conductivity, as a mean over directions, at 300 K with 1e20 defects per cm³, in per cent", "methods_and_checks": ["Each value is from VASP's force constants in that method, our T-matrix for one defect, and phono3py's Boltzmann equation, with our own sum over the three lowest branches. HSE06 and PBEsol take part of their force constants from r²SCAN, so the three aren't independent. Scattering by free carriers is left out, and for dopants that give them the measured added resistivity is typically four times r²SCAN's. For other impurities r²SCAN's is typically off by a factor of 1.6, either way. Both missed our pass mark of 1.5. Defects nearly always lower the conductivity, so the tally of signs says little here."], "members": [{"member": "a charge of +1", "note": "In r²SCAN the guest has moved 0.5 Å off the site of the P that it replaces, so it isn't a plain substitution.", "r²SCAN": 72.4, "HSE06": 74.7, "PBEsol": 74.1}, {"member": "a charge of 0", "note": "In r²SCAN the guest has moved 0.6 Å off the site of the P that it replaces, so it isn't a plain substitution.", "r²SCAN": 70.7, "HSE06": 73.3, "PBEsol": 72.0}, {"member": "a charge of −1", "note": "In r²SCAN the guest has moved 0.6 Å off the site of the P that it replaces, so it isn't a plain substitution.", "r²SCAN": 68.0, "HSE06": 70.2, "PBEsol": 72.6}], "agreement": {"margin": 1.0, "all methods": {"on_each_member's_sign": {"agree": 3, "disagree": 0}, "on_each_pair's_order": {"agree": 2, "disagree": 0, "too_close_to_tell": 1}}, "HSE06 against r²SCAN": {"on_each_member's_sign": {"agree": 3, "disagree": 0}, "on_each_pair's_order": {"agree": 3, "disagree": 0}, "mean_difference": 2.37, "mean_absolute_difference_as_percent_of_the_mean_size": 3.4, "mean_absolute_difference_in_changes_between_members_as_percent_of_their_mean_size": 9.1}, "PBEsol against r²SCAN": {"on_each_member's_sign": {"agree": 3, "disagree": 0}, "on_each_pair's_order": {"agree": 2, "disagree": 0, "too_close_to_tell": 1}, "mean_difference": 2.53, "mean_absolute_difference_as_percent_of_the_mean_size": 3.6, "mean_absolute_difference_in_changes_between_members_as_percent_of_their_mean_size": 75.0}}}, {"quantity": "the guest's mean stiffness against being moved alone, as a change in per cent from that of the atom that it replaces", "methods_and_checks": ["Each value is from VASP's force constants in that method, our T-matrix for one defect, and phono3py's Boltzmann equation, with our own sum over the three lowest branches. HSE06 and PBEsol take part of their force constants from r²SCAN, so the three aren't independent. Scattering by free carriers is left out, and for dopants that give them the measured added resistivity is typically four times r²SCAN's. For other impurities r²SCAN's is typically off by a factor of 1.6, either way. Both missed our pass mark of 1.5."], "members": [{"member": "a charge of +1", "note": "In r²SCAN the guest has moved 0.5 Å off the site of the P that it replaces, so it isn't a plain substitution.", "r²SCAN": -65.0, "HSE06": -65.0, "PBEsol": -67.0}, {"member": "a charge of 0", "note": "In r²SCAN the guest has moved 0.6 Å off the site of the P that it replaces, so it isn't a plain substitution.", "r²SCAN": -64.0, "HSE06": -63.0, "PBEsol": -66.0}, {"member": "a charge of −1", "note": "In r²SCAN the guest has moved 0.6 Å off the site of the P that it replaces, so it isn't a plain substitution.", "r²SCAN": -51.0, "HSE06": -51.0, "PBEsol": -60.0}], "agreement": {"margin": 2.0, "all methods": {"on_each_member's_sign": {"agree": 3, "disagree": 0}, "on_each_pair's_order": {"agree": 2, "disagree": 0, "too_close_to_tell": 1}}, "HSE06 against r²SCAN": {"on_each_member's_sign": {"agree": 3, "disagree": 0}, "on_each_pair's_order": {"agree": 2, "disagree": 0, "too_close_to_tell": 1}, "mean_difference": 0.333, "mean_absolute_difference_as_percent_of_the_mean_size": 0.6, "mean_absolute_difference_in_changes_between_members_as_percent_of_their_mean_size": 7.1}, "PBEsol against r²SCAN": {"on_each_member's_sign": {"agree": 3, "disagree": 0}, "on_each_pair's_order": {"agree": 2, "disagree": 0, "too_close_to_tell": 1}, "mean_difference": -4.33, "mean_absolute_difference_as_percent_of_the_mean_size": 7.2, "mean_absolute_difference_in_changes_between_members_as_percent_of_their_mean_size": 50.0}}}]}